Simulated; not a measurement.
{"formula": "GdYbCd2", "space_group": "Fm-3m", "property": "Mössbauer parameters", "of": {"nucleus": "155Gd"}, "method": {"name": "r²SCAN", "program": "dft", "known_error": "In our tests its isomer shifts missed 17 measured ones by 0.02 mm/s on average, of a range of 0.7."}, "notes": ["The parameters are for atoms at rest. Velocities are for the γ ray of 86.5 keV. The coupling is eQVzz, for the ground level's tabulated quadrupole moment Q of +1270 mb (Stone, IAEA, INDC(NDS)-0833, 2021).", "The isomer shift is against a source in SmPd₃, from the density at the nucleus by a straight line that is fitted to the measured shifts of 17 sites. Thirteen of those sites are in closely related silicides, and none is in an oxide. In our tests on three metals, Vzz was 0.4 to 1.6 times the measured one.", "Spin–orbit coupling is left out, which can move the gradients at and beside Gd and Yb. In our tests it moved some heavy elements' by next to nothing, and Bi's in Bi₂Se₃ by over half.", "The gradients are those of the magnetic state, whose order, uneven filling of the orbitals or slight distortion can give a site a gradient or an asymmetry that the structure's symmetry forbids.", "The remaining notes are on the crystal's structure and ground state.", "r²SCAN binds trivalent Yb too weakly, by about 0.6 eV for each Yb atom beyond its usual error, and divalent YbCl₂ by 0.4, in our tests against measurement. It also puts Yb's filled 4f levels too high, which narrows the gap of a compound of divalent Yb or closes it.", "r²SCAN can choose the wrong magnetic order in a metal."], "caution": "The crystal's structure or ground state is in some doubt; see the notes after the results.", "values": {"sites": {"Gd": {"isomer_shift_mm_per_s": 0.3, "quadrupole_coupling_mm_per_s": 0.37, "Vzz_1e21_V_per_m2": 0.84, "asymmetry": 0, "Vzz_axis": "along ⟨100⟩"}}}, "structure": {"cell": {"a": 7.51}, "sites": [["Gd", "4a", 0, 0, 0], ["Yb", "4b", 0.5, 0.5, 0.5], ["Cd", "8c", 0.25, 0.25, 0.25]], "relaxed_in": "r²SCAN", "starting_structure": "a calculated one from the Alexandria database"}, "ground_state": {"method": "r²SCAN", "program": "dft", "energy_above_hull_meV_per_atom": 5, "magnetic_order": "antiferromagnetic"}, "notes_on_the_results": {"notes": ["No hyperfine field is given, since in our tests at Eu and Gd its contact part was 3 to 8 times the whole measured field.", "The structure's symmetry would allow no gradient at Gd, but the magnetic order, or a distortion too slight to be shown, breaks that symmetry.", "The remaining notes are on the crystal's structure and ground state.", "Spin–orbit coupling takes the ground state's density of states at the Fermi level from 0.80 to 1.43 per eV per atom. So large a change may come from a sharp peak, and is then unreliable."]}, "run_times": {"this_property": ["r²SCAN single point with electric field gradients, 2 runs (8 atoms, spin-polarised): 34 s (864 k-points) and 37 s (1,936 k-points) on 16 vCPUs (Intel Xeon)."]}}